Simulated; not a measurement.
{"formula": "Y3Mg3Ir2Pt", "space_group": "P-62m", "property": "surface energy and work function", "of": {"face": "(1 1 -2 0)", "terminations": ["half a plane of Mg, with 2 Mg at 0.95 Å beneath it as cut", "half a plane of Mg, with 2 Y at 0.29 Å beneath it as cut"]}, "method": {"name": "r²SCAN on a slab", "program": "dft", "known_error": "In our r²SCAN tests, work functions were 0.2 eV too low on average and up to 0.7 (37 faces of 16 crystals), and five elements' mean surface energies within 21% of measurement; compounds' are untested."}, "notes": ["The surface stress is rough: in our test on one face of a metal, it went from 0.8 to 1.9 N/m with the mesh and the thickness.", "The cut leaves half of one plane on each side, and a face that ends in a whole plane can have very different values.", "The cut breaks 21.6 Y–Mg (3.20 to 3.31 Å), 7.8 Y–Ir (2.98 Å), 5.9 Mg–Ir (2.80 Å), 2.0 Mg–Mg (3.12 Å), 2.0 Mg–Pt (2.70 Å) and 2.0 Y–Pt (3.02 Å) bonds per nm², for the two new faces together.", "The slab's two sides differ, so its energy and stress are their means, and any pair of numbers is in the order of the terminations.", "The slab is bare and stoichiometric. A learned potential (PET-OMat) chose its cut and starting positions, from which r²SCAN relaxed it, with its middle held. A reconstruction may have been missed, and no other thickness was tried.", "The values leave out spin–orbit coupling."], "values": {"mean_surface_energy_J_per_m2": 1.23, "work_function_eV": [3.51, 2.9], "mean_tensile_surface_stress_averaged_over_directions_N_per_m": 1.9, "outer_atoms_move_out_from_slab_middle_A": [{"Mg": -0.1}, {"Mg": 0.06}]}, "structure": {"cell": {"a": 7.299, "c": 4.031}, "sites": [["Y", "3f", 0.4132, 0, 0], ["Mg", "3g", 0.7533, 0, 0.5], ["Ir", "2d", "1/3", "2/3", 0.5], ["Pt", "1a", 0, 0, 0]], "relaxed_in": "r²SCAN", "starting_structure": "a calculated one from the Open Quantum Materials Database", "slab": {"atoms": 54, "thickness_A": 10.9, "surface_cell": {"a": 4.03, "b": 25.28, "gamma": 90.0}}}, "ground_state": {"method": "r²SCAN", "program": "dft", "energy_above_hull_meV_per_atom": 0, "magnetic_order": "none"}, "notes_on_the_results": {"notes": ["Another cut of this face gives 1.2 J/m², as the mean of its two sides."]}, "run_times": {"this_property": ["The learned potential PET-OMat, first guess at the structure, which DFT may not use (9 atoms): 9 s on 4 vCPUs (AMD EPYC).", "The learned potential PET-OMat, screening and relaxations of candidate slabs, 3 runs (at most 112 atoms): from 17 s (1 face) to 4.2 min (11 faces) on 16 vCPUs (AMD EPYC), summing to 5.2 min.", "r²SCAN relaxation in a fixed cell, 4 runs (cell with vacuum): from 22 s (18 atoms, 45 k-points, 4 steps) to 5.4 min (54 atoms, 18 k-points, 5 steps) on 16 vCPUs, summing to 7.0 min.", "r²SCAN single point, 5 runs: from 23 s (18 atoms, 112 k-points, cell with vacuum) to 2.1 min (54 atoms, 42 k-points, cell with vacuum) on 16 vCPUs (AMD EPYC), summing to 4.2 min.", "r²SCAN single point, 3 runs (9 atoms): from 53 s (1,088 k-points) to 3.9 min (1,260 k-points) on 4 vCPUs (Intel Xeon), summing to 8.6 min.", "Together these used 5.0 vCPU-hours.", "These runs were for 4 cuts of its faces together."]}}